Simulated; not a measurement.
{"reaction": "InCl2(OEt) → InCl2(OH) + C2H4", "what": "Loss of an alkene from OEt in dichloro(ethoxo)indium, in the gas", "ligands": {"OEt": "ethoxo", "OH": "hydroxo"}, "about": "Each species is calculated as one uncharged molecule in vacuum, in its lowest form found, whatever its form in a real solid, liquid or vapour. Molecules are chosen to fill series, and some have never been made.", "series": ["Loss of an alkene from OEt in MCl2(OEt), in the gas", "Loss of an alkene from X in InCl2X, in the gas", "Loss of an alkene from OEt in In(OEt)Z2, in the gas"], "method": {"program": "The DFT code, in Gaussian basis sets, with all electrons and scalar relativity (X2C).", "structures": "Shapes, conformers and spins were searched with the learned potential OrbMol-v2. The lowest few of each spin were then relaxed in PBE0-D3(BJ), which also gave the harmonic vibrations. That used x2c-TZVPPall on C and H, and the energies' basis on other atoms.", "energies": "Single points on those structures, each with a search for lower electronic states, in x2c-TZVPPall (quadruple zeta from K on) with added diffuse functions, and with no counterpoise correction. Open shells are unrestricted, and so is a singlet where that lowers it. Each species has the spin that is lowest in ωB97M-V, which is the main method. ωB97M(2) is a double hybrid.", "CCSD(T)": "On restricted Hartree–Fock orbitals, in x2c-TZVPPall, plus MP2's change on going to x2c-QZVPPall with added diffuse functions. Hf to Hg instead have cc-pwCVTZ-PP and cc-pwCVQZ-PP, with core potentials. The valence is correlated, with any shells just under it, and the rest is frozen. It isn't extrapolated to a complete basis.", "thermal_terms": "An ideal gas at 1 bar, of rigid rotors with PBE0-D3(BJ)'s unscaled harmonic vibrations. The entropy of modes under about 100 cm⁻¹ is damped by Grimme's formula. Only one conformer counts, so entropies and free energies of floppy molecules are rough. All the methods share these terms, and the spin–orbit shift.", "charges_and_bond_orders": "Intrinsic charges and spin populations come from the DFT code's own form of intrinsic atomic orbitals, and bond orders are Wiberg–Mayer indices in similar orbitals.", "spin_orbit_coupling": "Its shift is that of self-consistent two-component PBE0, in a triple-zeta basis with spin–orbit core potentials on heavy atoms. A light degenerate radical has its first-order lowering instead, and a free F, Cl or Br atom has its hydride's shift plus that lowering (an atom's from the DFT code's built-in PBE atom)."}, "check_against_measurements": "This kind of step is unchecked, as the check had no such case. On 16 measured enthalpies of reductive elimination (of H2, CH4, SiH4 or a halogen, mostly from groups 13 and 14), ωB97M-V is off by a mean of 11 kJ/mol (3.7%), and passes the marks that were set beforehand.", "check_of_the_search": "Of 139 random reactions that were searched again, with 2.5 times the effort and other random starts, 0 of 263 species and 2 of 32 saddles came out over 4 kJ/mol lower. The largest fall in a barrier was 41 kJ/mol (13%). The reaction enthalpies moved by a mean of 0.1 kJ/mol (0.04%). That leaves out 1 whose repeat hadn't ended.", "products_less_reactants": {"enthalpy_at_298_K_kJ_per_mol": {"ωB97M-V": 53.4, "PBE0-D3(BJ)": 66.9, "r²SCAN-D4": 61.5, "ωB97M(2)": 55.4, "CCSD(T)": 50.2}, "agreement": "The 5 values agree on its sign. They span 17 kJ/mol, or 31% of ωB97M-V's.", "its_parts_kJ_per_mol": {"ωB97M-V electronic energy": 64.9, "spin–orbit shift": 0.0, "PBE0-D3(BJ) zero-point energy": -14.5, "heating to 298 K": 3.0}, "PBE0-D3(BJ)_entropy_at_298_K_J_per_mol_K": 157, "ωB97M-V_Gibbs_energy_at_1_bar_kJ_per_mol": {"298 K": 7, "500 K": -28, "700 K": -62}, "D3(BJ)_dispersion's_part_of_PBE0's_value_kJ_per_mol": 8.9}, "barrier": {"path": "One step, in the reactant's spin, in which a hydrogen moves from the alkyl group's second carbon to the ligand's donor atom, whose bond to that group breaks. No other mechanism was searched, and one may be faster.", "search": "It's the lowest found in 24 tries with the learned potential OrbMol-v2, refined in PBE0-D3(BJ). It was followed downhill to both sides in PBE0-D3(BJ) too.", "check_against_measurements": "This kind of step is unchecked, as the check had no such case. A check on 9 measured activation energies (of β-hydride elimination from alkyls of B, Al and Ga, and of the decay of SiH4, Si2H6 and GeH4) missed its marks, as only 5 gave a saddle in PBE0. With ωB97M-V added for such saddles, 9 of the same cases give one, and ωB97M-V is off by a mean of 10 kJ/mol (6.3%), and most on Si2H6, whose saddle lies under its products. Its changes between like molecules are 83% off, and too few are clear for a verdict.", "from_the_separate_reactants_to_the_saddle_without_tunnelling": {"enthalpy_at_298_K_kJ_per_mol": {"ωB97M-V": 252.8, "PBE0-D3(BJ)": 236.5, "r²SCAN-D4": 222.0, "ωB97M(2)": 252.2, "CCSD(T)": 250.7}, "agreement": "The 5 values agree on its sign. They span 31 kJ/mol, or 12% of ωB97M-V's.", "its_parts_kJ_per_mol": {"ωB97M-V electronic energy": 273.2, "spin–orbit shift": 0.0, "PBE0-D3(BJ) zero-point energy": -21.5, "heating to 298 K": 1.1}, "PBE0-D3(BJ)_entropy_at_298_K_J_per_mol_K": 4, "ωB97M-V_Gibbs_energy_at_1_bar_kJ_per_mol": {"298 K": 252, "500 K": 251, "700 K": 250}, "D3(BJ)_dispersion's_part_of_PBE0's_value_kJ_per_mol": 1.9}, "saddle_in_PBE0-D3(BJ)": {"imaginary_wavenumber_cm⁻¹": 1421, "breaking": [{"bond": "C–H", "length_Å": 1.567, "order": 0.32}, {"bond": "O–C", "length_Å": 1.667, "order": 0.63}], "forming": [{"bond": "O–H", "length_Å": 1.131, "order": 0.5}], "moving_hydrogen's_intrinsic_charge_e": 0.34, "centre's_intrinsic_charge_e": 1.05, "atoms_Å": "In 0.000 0.000 0.000; Cl -1.709 1.440 -0.604; Cl -0.176 -1.166 1.999; C 3.539 -0.635 -2.377; C 3.054 -1.140 -1.133; O 1.639 -0.258 -1.166; H 2.151 0.049 -2.126; H 3.483 -1.267 -3.254; H 4.323 0.112 -2.366; H 2.696 -2.164 -1.085; H 3.522 -0.808 -0.212"}}, "rates": {"method": "Transition-state theory for this one path, with no tunnelling or recrossing. It's capped where the step or its reverse would outrun the collisions of hard spheres 5 Å across. It's the forward rate alone, in the high-pressure limit, so a small molecule at a reactor's pressure can be far slower, and a surface far faster. The rates aren't checked against measurements, and an error of 10 kJ/mol changes one 8-fold at 300 °C. The methods share their entropies, whose error can be tenfold too, and isn't in the spread.", "200 °C": {"log10_of_the_rate_per_s": {"ωB97M-V": -14.7, "PBE0-D3(BJ)": -12.9, "r²SCAN-D4": -11.3, "ωB97M(2)": -14.6, "CCSD(T)": -14.5}, "spread_across_methods_in_powers_of_ten": 3.4, "in_ωB97M-V": {"set_by": "the saddle", "ΔH_kJ_per_mol": 254, "log10_of_the_prefactor_of_exp(−ΔH/RT)_per_s": 13.3}}, "300 °C": {"log10_of_the_rate_per_s": {"ωB97M-V": -9.7, "PBE0-D3(BJ)": -8.3, "r²SCAN-D4": -6.9, "ωB97M(2)": -9.7, "CCSD(T)": -9.5}, "spread_across_methods_in_powers_of_ten": 2.8, "in_ωB97M-V": {"set_by": "the saddle", "ΔH_kJ_per_mol": 254, "log10_of_the_prefactor_of_exp(−ΔH/RT)_per_s": 13.4}}, "400 °C": {"log10_of_the_rate_per_s": {"ωB97M-V": -6.2, "PBE0-D3(BJ)": -5.0, "r²SCAN-D4": -3.8, "ωB97M(2)": -6.2, "CCSD(T)": -6.1}, "spread_across_methods_in_powers_of_ten": 2.4, "in_ωB97M-V": {"set_by": "the saddle", "ΔH_kJ_per_mol": 255, "log10_of_the_prefactor_of_exp(−ΔH/RT)_per_s": 13.5}}}, "species": [{"species": "InCl2(OEt)", "name": "dichloro(ethoxo)indium", "formula": "C2H5Cl2InO", "spin": "singlet", "starts_relaxed": {"by the learned potential": 32, "by DFT, until clearly higher": 2}, "in_PBE0-D3(BJ)": {"bonds_to_the_centre": [{"ligand": "Cl", "count": 1, "distances_Å": {"In–Cl": 2.294}, "bond_order": 0.94, "relaxed_force_constant_N_per_m": 230, "ligand's_intrinsic_charge_e": -0.34}, {"ligand": "Cl", "count": 1, "distances_Å": {"In–Cl": 2.312}, "bond_order": 0.89, "relaxed_force_constant_N_per_m": 213, "ligand's_intrinsic_charge_e": -0.37}, {"ligand": "OEt", "count": 1, "distances_Å": {"In–O": 1.961}, "bond_order": 0.8, "relaxed_force_constant_N_per_m": 311, "ligand's_intrinsic_charge_e": -0.42}], "angles_degrees": {"Cl–In–Cl": [120], "Cl–In–O": [119, 120]}, "centre's_charge_e": {"intrinsic": 1.13, "Bader": 1.69}, "dipole_moment_D": 1.85, "highest_filled_level_eV": -8.25, "orbital_gap_eV": 5.77, "zero_point_energy_kJ_per_mol": 189.0, "entropy_at_298_K_J_per_mol_K": 411, "strongest_harmonic_infrared_bands_[cm⁻¹,km/mol]": [[389, 75], [560, 53], [1098, 75], [1120, 104], [3008, 53]], "atoms_Å": "In 0.000 0.000 0.000; Cl -2.088 0.870 -0.382; Cl 1.088 0.422 1.996; C 3.141 -0.375 -1.405; C 2.201 -1.539 -1.190; O 0.842 -1.171 -1.329; H 3.003 0.386 -0.629; H 2.967 0.084 -2.379; H 4.183 -0.700 -1.356; H 2.382 -2.311 -1.946; H 2.392 -1.998 -0.212"}}, {"species": "InCl2(OH)", "name": "dichloro(hydroxo)indium", "formula": "HCl2InO", "spin": "singlet", "starts_relaxed": {"by the learned potential": 24, "by DFT, until clearly higher": 3}, "in_PBE0-D3(BJ)": {"bonds_to_the_centre": [{"ligand": "Cl", "count": 1, "distances_Å": {"In–Cl": 2.292}, "bond_order": 0.94, "relaxed_force_constant_N_per_m": 233, "ligand's_intrinsic_charge_e": -0.35}, {"ligand": "Cl", "count": 1, "distances_Å": {"In–Cl": 2.308}, "bond_order": 0.9, "relaxed_force_constant_N_per_m": 219, "ligand's_intrinsic_charge_e": -0.37}, {"ligand": "OH", "count": 1, "distances_Å": {"In–O": 1.962}, "bond_order": 0.82, "relaxed_force_constant_N_per_m": 325, "ligand's_intrinsic_charge_e": -0.45}], "angles_degrees": {"Cl–In–Cl": [120], "Cl–In–O": [120]}, "centre's_charge_e": {"intrinsic": 1.17, "Bader": 1.7}, "dipole_moment_D": 1.34, "highest_filled_level_eV": -9.27, "orbital_gap_eV": 6.64, "zero_point_energy_kJ_per_mol": 40.3, "entropy_at_298_K_J_per_mol_K": 349, "strongest_harmonic_infrared_bands_[cm⁻¹,km/mol]": [[313, 82], [392, 70], [625, 81], [850, 73], [3891, 79]], "atoms_Å": "In 0.000 0.000 0.000; Cl -1.011 -1.942 0.677; Cl -1.238 1.928 -0.274; O 1.931 0.014 -0.348; H 2.243 0.878 -0.626"}}, {"species": "C2H4", "name": "ethylene", "formula": "C2H4", "smiles": "C=C", "spin": "singlet"}], "run_times": ["search over shapes, conformers and spins, with the learned potential OrbMol-v2, 3 runs (5 to 11 atoms): 14 to 51 s each on 4 vCPUs (AMD EPYC).", "PBE0-D3(BJ) relaxations and vibrations, in the DFT code, 3 runs (5 to 11 atoms): 10 to 301 s each on 4 vCPUs (AMD EPYC).", "single points in four functionals, with PBE0's charges and bond orders, in the DFT code, 4 runs (5 to 11 atoms): 17 to 131 s each on 4 vCPUs (AMD EPYC).", "PBE0 single points without and with spin–orbit coupling, in the DFT code, 4 runs (5 to 11 atoms): 3 to 19 s each on 4 vCPUs (AMD EPYC).", "CCSD(T) in a triple-zeta basis, and MP2 in a quadruple-zeta one, in the DFT code, 2 runs (11 atoms): 70 to 90 s each on 16 vCPUs (AMD EPYC).", "CCSD(T) in a triple-zeta basis, and MP2 in a quadruple-zeta one, in the DFT code (5 atoms): 22 s on 8 vCPUs (AMD EPYC).", "CCSD(T) in a triple-zeta basis, and MP2 in a quadruple-zeta one, in the DFT code (6 atoms): 5 s on 4 vCPUs (AMD EPYC).", "search for the saddle point, with the learned potential OrbMol-v2 (11 atoms): 177 s on 4 vCPUs (AMD EPYC).", "PBE0-D3(BJ) saddle search and vibrations, in the DFT code (11 atoms): 573 s on 4 vCPUs (AMD EPYC)."]}